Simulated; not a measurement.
{"formula": "K4CaZn3F12", "space_group": "Im-3m", "property": "band gap", "method": {"name": "HSE06, without phonons or spin–orbit coupling, but for the values that name the coupling", "program": "dft"}, "notes": ["Whether the gap is direct is left open, since the calculated cell is nearly 4 copies of a smaller one, whose bands it folds together."], "structure": {"cell": {"a": 8.274}, "sites": [["K", "8c", 0.25, 0.25, 0.25], ["Ca", "2a", 0, 0, 0], ["Zn", "6b", 0, 0.5, 0.5], ["F", "12d", 0.25, 0, 0.5], ["F", "12e", 0.2629, 0, 0]], "relaxed_in": "r²SCAN", "starting_structure": "a calculated one from the Alexandria database"}, "values": {"band_gap_eV": 6.85, "gap_type": null, "least_direct_gap_eV": null, "band_gap_with_spin_orbit_eV": 6.85}, "ground_state": {"method": "r²SCAN", "program": "dft", "energy_above_hull_meV_per_atom": 17, "band_gap_eV": 5.2, "magnetic_order": "none"}, "notes_on_the_results": {"notes": ["Spin–orbit coupling doesn't change the gap in r²SCAN on this structure, and so is taken not to change HSE06's."], "on_the_method": {"known_error": "In our tests on 19 halides to which it gave over 6 eV, HSE06 was 2 eV narrower than the measured gap on average."}}, "run_times": {"this_property": ["HSE06 single point with band energies (20 atoms, 3×3×3 k-mesh, bands at 2 k-points): 18 s on 16 vCPUs (Intel Xeon).", "r²SCAN+SOC single point with band energies (20 atoms, 32 k-points, with a search for the band edges over many further k-points): 17 s on 16 vCPUs (Intel Xeon).", "Together these used 9.3 vCPU-minutes.", "Of these, the runs added for a study of the band edges with spin–orbit coupling (methods run: r²SCAN+SOC) used 4.5 vCPU-minutes.", "A calculation may also rest on runs that weren't added for it."]}}